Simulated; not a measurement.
{"material": "amorphous Al₁O₁.₀₉N₀.₂₇ on monolayer WS₂", "family": "amorphous insulators on monolayer channels", "design": {"channel": "WS2", "host": "Al", "guest": null, "share": 0.4, "nitrogen": 0.2}, "what": "one periodic stack of amorphous Al₁O₁.₀₉N₀.₂₇ and monolayer WS₂, with two interfaces", "formula": "Al59W12H8N17O67S24", "method": "A stack is periodic, with one perfect trigonal prismatic sheet of 12 formula units between the two faces of a film of the insulator. The film was melted and quenched alone by the learned potential PET-MAD, with every mass set to 25 u, and four hydrogens on each face, which extra anions balance (two H₂O in an oxide). Restraints kept it within 21 Å, the anions apart, and each hydrogen on an anion near its face. That potential, with D3's dispersion, laid the sheet on the film and set the stack's height. Then r²SCAN+rVV10 relaxed its atoms for up to about eight steps at Γ, and r²SCAN at one other k-point lined up the sheet and the film's middle by the potentials at their atoms. The insulator's edges are medians over 6 cells of the glass alone, which PET-MAD quenched and r²SCAN relaxed. They are from PBE0 with 1/ε∞ of exact exchange, in one snapshot of PET-MAD's zero-point and 300 K vibrations. The sheet is cut from the 2H crystal, as r²SCAN+rVV10 relaxes that. Its edges are the free sheet's in HSE06, each moved as spin–orbit coupling moves r²SCAN's. The code is our DFT code, but for the crystal, the spin–orbit shifts and the glass's ε∞, which are VASP's.", "check_against_measurements": {"summary": "This method failed its check, against 20 barriers for holes by photoemission on MoS₂ and WS₂ of one or more layers. A change of insulator was 1.31 eV off (root mean square), where 0.5 was allowed and predicting no change gives 1.28. The values were 1.0 eV off, and the worst, one each of TiO₂ and ZnO, 2.5 eV. Three changes of channel on silica were 0.95 eV off, against 0.57. Six conduction edges by internal photoemission were from 0.4 eV too low to 1.4 eV too high. These figures are from before hydrogen was tethered to the anions in the melt. The channel's gap, which the barrier for electrons subtracts, is unchecked, as are the density, the permittivity and the bonds.", "properties": {}}, "caveats": ["The barriers rest on the dipoles of the film's faces, which the potential and the assumed amount of hydrogen set, and the standard errors leave that out. The potential feels no long-range field, and nothing keeps a film unpolarised. So a stack's barriers are for the film's middle, between faces whose own can differ by 2 eV. An insulator that is grown on a sheet may meet it quite differently, and its screening of the sheet's gap isn't included.", "A stack has a gap if r²SCAN gives it over 0.3 eV at its one k-point. The others are averaged in, and the mean is unsound if they are the majority.", "By our own rule, a cell is partly crystallised if its cations' strongest Bragg peak is over half a perfect crystal's. Glassy ones have 0.15 to 0.4 of it, and some lie between.", "The hybrid's gaps of these glasses can miss those of real films by about 2 eV either way. Silica's is 9.9 eV against a measured 8.9 (Afanas'ev and Stesmans, 2000).", "The quick quench leaves defects in some films, such as molecules of water, or silicon with under four anions."], "against_photoemission": "This very pair wasn't compared. In the check's Al₂O₃ on monolayer WS₂, the barrier for holes is 0.32 eV above one group's measured value. Nitrogen moves the valence edge, and this design may miss by another amount.", "this_stack": {"electron_barrier_ev": 1.58, "hole_barrier_ev": 2.266, "r2scan_gap_at_one_k_point_ev": 1.772}, "mean_of_all_stacks": {"electron_barrier_ev": 1.687, "hole_barrier_ev": 2.151, "percent_with_a_gap": 100.0}, "partly_crystallised": false, "strongest_bragg_peak_of_the_cations": 0.248, "closest_pair_across_without_hydrogen": {"atoms": "S–O", "angstrom": 3.18}, "hydrogens_on_no_anion": 0, "oxygens_with_two_or_more_hydrogens": 0, "quench_ps": 14.4, "structure_from_learned_potential": {"lattice_angstrom": [[10.97, 0.0, 0.0], [-5.485, 9.5, 0.0], [0.0, 0.0, 27.208]], "sites_fractional": [["W", 0.1558, 0.6565, 0.0563], ["S", 0.8227, 0.3231, 0.9989], ["S", 0.8234, 0.3231, 0.1138], ["W", 0.3222, 0.9893, 0.0564], ["S", 0.989, 0.6558, 0.9989], ["S", 0.9894, 0.6568, 0.1137], ["W", 0.1537, 0.1546, 0.0556], ["S", 0.8224, 0.8226, 0.9985], ["S", 0.8224, 0.8237, 0.1135], ["W", 0.3225, 0.4903, 0.0558], ["S", 0.9884, 0.156, 0.9983], ["S", 0.9881, 0.1553, 0.1129], ["W", 0.4892, 0.8231, 0.0561], ["S", 0.1558, 0.4899, 0.9987], ["S", 0.1562, 0.4897, 0.1132], ["W", 0.4896, 0.3234, 0.0561], ["S", 0.156, 0.989, 0.9986], ["S", 0.1556, 0.9902, 0.1134], ["W", 0.6559, 0.6564, 0.0562], ["S", 0.3221, 0.3226, 0.9986], ["S", 0.3206, 0.3217, 0.1122], ["W", 0.8218, 0.9892, 0.0557], ["S", 0.4895, 0.6564, 0.9986], ["S", 0.4886, 0.6561, 0.1134], ["W", 0.6562, 0.1564, 0.0564], ["S", 0.3223, 0.8227, 0.9991], ["S", 0.3227, 0.8234, 0.1137], ["W", 0.8225, 0.4895, 0.0564], ["S", 0.4896, 0.1571, 0.9995], ["S", 0.4887, 0.1566, 0.1137], ["W", 0.9888, 0.8227, 0.0561], ["S", 0.6559, 0.4896, 0.9989], ["S", 0.6551, 0.4896, 0.1137], ["W", 0.989, 0.3224, 0.056], ["S", 0.6552, 0.99, 0.9985], ["S", 0.656, 0.9898, 0.1135], ["Al", 0.2217, 0.0268, 0.6116], ["N", 0.9095, 0.4623, 0.2756], ["N", 0.418, 0.2117, 0.4162], ["O", 0.553, 0.7619, 0.4126], ["O", 0.8714, 0.7568, 0.324], ["Al", 0.3819, 0.9211, 0.667], ["O", 0.1358, 0.9681, 0.5547], ["O", 0.9928, 0.2114, 0.6138], ["Al", 0.0762, 0.9959, 0.7208], ["O", 0.1587, 0.7219, 0.8064], ["Al", 0.5647, 0.6768, 0.6252], ["Al", 0.7408, 0.3474, 0.3048], ["O", 0.2927, 0.35, 0.769], ["O", 0.0311, 0.8213, 0.7399], ["Al", 0.7657, 0.2219, 0.4097], ["O", 0.741, 0.9154, 0.3025], ["N", 0.0708, 0.9914, 0.6517], ["Al", 0.6754, 0.6995, 0.4221], ["O", 0.2701, 0.2082, 0.5918], ["O", 0.1015, 0.2971, 0.2083], ["O", 0.9672, 0.2903, 0.7196], ["N", 0.8322, 0.8827, 0.4065], ["N", 0.3642, 0.985, 0.6081], ["Al", 0.3849, 0.4139, 0.7041], ["Al", 0.3253, 0.8231, 0.3386], ["O", 0.1613, 0.5874, 0.4353], ["Al", 0.8757, 0.1209, 0.7514], ["Al", 0.283, 0.2665, 0.4397], ["O", 0.479, 0.3221, 0.7269], ["O", 0.117, 0.9181, 0.3942], ["O", 0.03, 0.1004, 0.3365], ["O", 0.1224, 0.4473, 0.7943], ["O", 0.5669, 0.6562, 0.3029], ["N", 0.6246, 0.2047, 0.5399], ["Al", 0.3291, 0.9152, 0.5412], ["O", 0.7033, 0.016, 0.7281], ["O", 0.3508, 0.3431, 0.5018], ["O", 0.9785, 0.5469, 0.7351], ["Al", 0.6752, 0.9516, 0.664], ["N", 0.6817, 0.4831, 0.5745], ["O", 0.6532, 0.1616, 0.2905], ["Al", 0.0861, 0.5351, 0.3005], ["Al", 0.7555, 0.3926, 0.5311], ["N", 0.4901, 0.5036, 0.6506], ["O", 0.9395, 0.2882, 0.4356], ["Al", 0.7597, 0.2566, 0.812], ["Al", 0.461, 0.0697, 0.2845], ["N", 0.3638, 0.7026, 0.8762], ["Al", 0.699, 0.9343, 0.4203], ["O", 0.2062, 0.2856, 0.6858], ["O", 0.2983, 0.5356, 0.7124], ["Al", 0.6581, 0.0107, 0.3138], ["Al", 0.8967, 0.8302, 0.6282], ["O", 0.4134, 0.425, 0.2179], ["O", 0.4949, 0.9202, 0.5348], ["Al", 0.0042, 0.9412, 0.4398], ["Al", 0.5289, 0.2089, 0.4763], ["Al", 0.8681, 0.3748, 0.715], ["Al", 0.0118, 0.7456, 0.36], ["Al", 0.8437, 0.591, 0.4566], ["O", 0.7066, 0.6394, 0.478], ["O", 0.8752, 0.1839, 0.8115], ["Al", 0.3401, 0.4973, 0.5152], ["O", 0.3863, 0.6564, 0.4825], ["O", 0.9036, 0.6072, 0.3974], ["O", 0.8581, 0.1743, 0.5264], ["Al", 0.3764, 0.5658, 0.3148], ["Al", 0.338, 0.7754, 0.822], ["N", 0.7337, 0.8323, 0.6424], ["Al", 0.0158, 0.2404, 0.4886], ["Al", 0.6663, 0.0747, 0.5103], ["Al", 0.2476, 0.4076, 0.2409], ["O", 0.6076, 0.097, 0.8222], ["O", 0.6842, 0.9269, 0.486], ["Al", 0.8603, 0.2279, 0.5894], ["Al", 0.4479, 0.0855, 0.8457], ["Al", 0.0164, 0.3302, 0.8408], ["O", 0.3536, 0.87, 0.4055], ["O", 0.3384, 0.665, 0.3557], ["O", 0.3366, 0.001, 0.3323], ["O", 0.1449, 0.4243, 0.5132], ["O", 0.902, 0.4181, 0.8354], ["Al", 0.5846, 0.2606, 0.7012], ["Al", 0.5142, 0.3883, 0.6108], ["O", 0.9285, 0.674, 0.6479], ["O", 0.4196, 0.174, 0.2505], ["N", 0.2252, 0.3614, 0.4037], ["O", 0.6259, 0.5493, 0.3864], ["Al", 0.4418, 0.332, 0.2719], ["O", 0.8742, 0.7633, 0.566], ["N", 0.5313, 0.651, 0.5567], ["Al", 0.1223, 0.1868, 0.6348], ["O", 0.3866, 0.9935, 0.899], ["N", 0.2378, 0.7885, 0.7049], ["Al", 0.036, 0.548, 0.796], ["Al", 0.5533, 0.1325, 0.5992], ["O", 0.7186, 0.2848, 0.7527], ["O", 0.4963, 0.0628, 0.7092], ["Al", 0.235, 0.1413, 0.5247], ["Al", 0.0352, 0.7935, 0.5323], ["Al", 0.5824, 0.3645, 0.3821], ["Al", 0.5313, 0.7877, 0.5166], ["O", 0.3678, 0.948, 0.8008], ["Al", 0.3108, 0.0146, 0.3949], ["N", 0.1045, 0.1233, 0.474], ["O", 0.6927, 0.0973, 0.6237], ["Al", 0.1595, 0.372, 0.7383], ["O", 0.921, 0.5264, 0.5012], ["O", 0.357, 0.0785, 0.5052], ["Al", 0.1516, 0.2778, 0.3428], ["Al", 0.1087, 0.5797, 0.4993], ["O", 0.8736, 0.3975, 0.5867], ["O", 0.1356, 0.7113, 0.3261], ["O", 0.6786, 0.3911, 0.4672], ["Al", 0.8837, 0.9325, 0.3387], ["O", 0.2462, 0.5584, 0.2674], ["Al", 0.1013, 0.424, 0.4057], ["O", 0.0639, 0.3979, 0.3418], ["Al", 0.3559, 0.2335, 0.7761], ["O", 0.7226, 0.3221, 0.3719], ["Al", 0.3555, 0.7062, 0.4209], ["O", 0.7604, 0.3906, 0.6725], ["O", 0.4516, 0.7978, 0.7692], ["N", 0.3074, 0.3712, 0.3012], ["Al", 0.6975, 0.6404, 0.5427], ["O", 0.0741, 0.3101, 0.8957], ["O", 0.4749, 0.907, 0.2963], ["O", 0.4395, 0.2286, 0.8285], ["O", 0.4817, 0.8229, 0.6657], ["O", 0.5229, 0.2469, 0.6377], ["O", 0.2401, 0.0582, 0.7528], ["Al", 0.8182, 0.5012, 0.6204], ["O", 0.629, 0.1259, 0.452], ["N", 0.1738, 0.7441, 0.5326], ["O", 0.9714, 0.7888, 0.4738], ["O", 0.9849, 0.0586, 0.75], ["N", 0.6105, 0.4116, 0.308], ["Al", 0.3581, 0.7112, 0.7146], ["O", 0.7183, 0.0626, 0.3764], ["Al", 0.691, 0.6015, 0.3238], ["Al", 0.5455, 0.9941, 0.763], ["Al", 0.2091, 0.8798, 0.7638], ["Al", 0.0407, 0.7032, 0.6989], ["H", 0.0195, 0.307, 0.21], ["H", 0.6272, 0.7659, 0.2993], ["H", 0.4339, 0.4147, 0.1841], ["H", 0.8986, 0.5163, 0.2472], ["H", 0.1559, 0.3878, 0.9102], ["H", 0.3601, 0.7449, 0.9089], ["H", 0.437, 0.6727, 0.8781], ["H", 0.3871, 0.0373, 0.9296]]}, "structure_after_r2scan": {"lattice_angstrom": [[10.97, 0.0, 0.0], [-5.485, 9.5, 0.0], [0.0, 0.0, 27.208]], "sites_fractional": [["W", 0.0964, 0.6378, 0.053], ["S", 0.7636, 0.3045, 0.9953], ["S", 0.7636, 0.3045, 0.1108], ["W", 0.2634, 0.9719, 0.0531], ["S", 0.93, 0.6379, 0.9953], ["S", 0.9301, 0.6378, 0.1108], ["W", 0.0959, 0.1376, 0.0528], ["S", 0.7633, 0.8047, 0.9955], ["S", 0.7635, 0.8046, 0.1109], ["W", 0.2628, 0.4711, 0.0531], ["S", 0.9292, 0.1375, 0.9953], ["S", 0.9302, 0.1379, 0.1109], ["W", 0.4304, 0.8049, 0.0534], ["S", 0.0964, 0.4716, 0.9954], ["S", 0.0965, 0.4717, 0.1108], ["W", 0.4299, 0.3044, 0.0527], ["S", 0.0964, 0.9711, 0.9953], ["S", 0.0966, 0.9715, 0.1107], ["W", 0.5969, 0.6381, 0.0532], ["S", 0.2631, 0.3046, 0.9952], ["S", 0.2626, 0.3036, 0.1101], ["W", 0.7636, 0.9715, 0.0532], ["S", 0.4302, 0.6382, 0.9958], ["S", 0.4297, 0.6376, 0.111], ["W", 0.5967, 0.138, 0.0531], ["S", 0.2639, 0.8049, 0.9957], ["S", 0.2631, 0.805, 0.1108], ["W", 0.7638, 0.4712, 0.053], ["S", 0.4303, 0.138, 0.9951], ["S", 0.43, 0.1383, 0.1108], ["W", 0.93, 0.8045, 0.0531], ["S", 0.5971, 0.4717, 0.9953], ["S", 0.5969, 0.4709, 0.1104], ["W", 0.9302, 0.3044, 0.0531], ["S", 0.5969, 0.9712, 0.9956], ["S", 0.5969, 0.9718, 0.111], ["Al", 0.24, 0.0371, 0.6147], ["N", 0.93, 0.4665, 0.2772], ["N", 0.4264, 0.2101, 0.421], ["O", 0.5685, 0.7611, 0.4153], ["O", 0.8889, 0.767, 0.3236], ["Al", 0.3972, 0.9263, 0.6689], ["O", 0.1464, 0.9801, 0.5591], ["O", 0.0133, 0.2249, 0.6132], ["Al", 0.086, 0.0011, 0.7224], ["O", 0.1743, 0.7378, 0.8089], ["Al", 0.5799, 0.6798, 0.6262], ["Al", 0.7555, 0.3596, 0.3049], ["O", 0.3027, 0.3544, 0.7722], ["O", 0.0432, 0.8269, 0.7396], ["Al", 0.7779, 0.2248, 0.4097], ["O", 0.7616, 0.9287, 0.3023], ["N", 0.0853, 0.0015, 0.6533], ["Al", 0.6933, 0.7008, 0.421], ["O", 0.2941, 0.2209, 0.5948], ["O", 0.1105, 0.3158, 0.2078], ["O", 0.9819, 0.2985, 0.7207], ["N", 0.8482, 0.8871, 0.4069], ["N", 0.3787, 0.9895, 0.6098], ["Al", 0.401, 0.422, 0.7068], ["Al", 0.3437, 0.8315, 0.3395], ["O", 0.1726, 0.5907, 0.4366], ["Al", 0.8893, 0.13, 0.753], ["Al", 0.2964, 0.2715, 0.4415], ["O", 0.4917, 0.3264, 0.7313], ["O", 0.1325, 0.9271, 0.394], ["O", 0.0492, 0.1089, 0.3392], ["O", 0.1353, 0.4566, 0.7947], ["O", 0.5831, 0.6656, 0.3057], ["N", 0.6365, 0.2066, 0.5412], ["Al", 0.3429, 0.9151, 0.5443], ["O", 0.7178, 0.0254, 0.7296], ["O", 0.3616, 0.3479, 0.5045], ["O", 0.9933, 0.5554, 0.7371], ["Al", 0.6894, 0.9578, 0.6658], ["N", 0.6895, 0.4845, 0.5744], ["O", 0.6695, 0.1713, 0.2929], ["Al", 0.1058, 0.5435, 0.3013], ["Al", 0.7622, 0.3966, 0.5303], ["N", 0.5045, 0.5077, 0.6521], ["O", 0.9532, 0.2923, 0.4361], ["Al", 0.7754, 0.2679, 0.814], ["Al", 0.4781, 0.0806, 0.2862], ["N", 0.35, 0.6553, 0.8672], ["Al", 0.7133, 0.9361, 0.4213], ["O", 0.2214, 0.2955, 0.6878], ["O", 0.3182, 0.5451, 0.7155], ["Al", 0.6746, 0.0192, 0.314], ["Al", 0.9108, 0.838, 0.6293], ["O", 0.4192, 0.4266, 0.2148], ["O", 0.5088, 0.9231, 0.5361], ["Al", 0.0231, 0.9558, 0.4392], ["Al", 0.5315, 0.1962, 0.4806], ["Al", 0.8828, 0.3838, 0.7168], ["Al", 0.0306, 0.7579, 0.3576], ["Al", 0.8929, 0.6344, 0.4579], ["O", 0.7359, 0.6477, 0.4773], ["O", 0.8891, 0.1941, 0.813], ["Al", 0.3524, 0.5034, 0.5167], ["O", 0.3965, 0.6624, 0.4842], ["O", 0.9269, 0.6253, 0.3979], ["O", 0.8724, 0.1806, 0.5276], ["Al", 0.3928, 0.5733, 0.3152], ["Al", 0.3535, 0.794, 0.83], ["N", 0.7471, 0.8378, 0.6435], ["Al", 0.0294, 0.2471, 0.49], ["Al", 0.6822, 0.0789, 0.5118], ["Al", 0.2612, 0.4152, 0.2408], ["O", 0.6215, 0.1107, 0.8251], ["O", 0.7002, 0.9322, 0.4872], ["Al", 0.8758, 0.2366, 0.5903], ["Al", 0.4548, 0.0828, 0.8449], ["Al", 0.0323, 0.3409, 0.8421], ["O", 0.3671, 0.8745, 0.4072], ["O", 0.3553, 0.6728, 0.3568], ["O", 0.3546, 0.0088, 0.3341], ["O", 0.157, 0.4307, 0.515], ["O", 0.919, 0.4293, 0.8375], ["Al", 0.598, 0.2683, 0.7027], ["Al", 0.5168, 0.3872, 0.6106], ["O", 0.9421, 0.6796, 0.6481], ["O", 0.4304, 0.1779, 0.251], ["N", 0.2447, 0.3709, 0.405], ["O", 0.6443, 0.5481, 0.3857], ["Al", 0.4646, 0.3443, 0.2686], ["O", 0.8866, 0.7675, 0.5669], ["N", 0.546, 0.6542, 0.5567], ["Al", 0.1375, 0.1963, 0.6372], ["O", 0.3861, 0.9281, 0.8819], ["N", 0.2517, 0.7941, 0.7062], ["Al", 0.0548, 0.5623, 0.7981], ["Al", 0.569, 0.1389, 0.6018], ["O", 0.7331, 0.2943, 0.7547], ["O", 0.5137, 0.0726, 0.7089], ["Al", 0.2475, 0.1479, 0.5269], ["Al", 0.0525, 0.8073, 0.5367], ["Al", 0.6116, 0.3743, 0.4044], ["Al", 0.5465, 0.7922, 0.517], ["O", 0.3866, 0.9644, 0.7951], ["Al", 0.325, 0.0201, 0.3963], ["N", 0.1184, 0.1323, 0.4756], ["O", 0.7098, 0.1045, 0.6248], ["Al", 0.1751, 0.3821, 0.74], ["O", 0.9287, 0.5294, 0.499], ["O", 0.364, 0.0756, 0.5096], ["Al", 0.1739, 0.2869, 0.3434], ["Al", 0.12, 0.583, 0.5009], ["O", 0.8853, 0.4044, 0.5859], ["O", 0.1548, 0.7213, 0.3261], ["O", 0.6658, 0.3802, 0.4683], ["Al", 0.901, 0.9415, 0.3386], ["O", 0.2652, 0.5685, 0.2681], ["Al", 0.1159, 0.4285, 0.4061], ["O", 0.0855, 0.4053, 0.3422], ["Al", 0.363, 0.2362, 0.7796], ["O", 0.7331, 0.3305, 0.3743], ["Al", 0.3679, 0.7096, 0.4219], ["O", 0.775, 0.3962, 0.6734], ["O", 0.4681, 0.81, 0.7735], ["N", 0.3265, 0.3799, 0.3004], ["Al", 0.711, 0.643, 0.5423], ["O", 0.0928, 0.3105, 0.8949], ["O", 0.4916, 0.9158, 0.2968], ["O", 0.4261, 0.218, 0.8361], ["O", 0.4972, 0.8311, 0.6691], ["O", 0.5362, 0.2534, 0.6392], ["O", 0.2493, 0.0648, 0.7535], ["Al", 0.828, 0.5052, 0.6207], ["O", 0.643, 0.1288, 0.4534], ["N", 0.1822, 0.747, 0.5356], ["O", 0.0039, 0.8136, 0.4766], ["O", 0.9929, 0.0615, 0.7514], ["N", 0.6435, 0.4359, 0.2936], ["Al", 0.3754, 0.7206, 0.7194], ["O", 0.7306, 0.065, 0.3776], ["Al", 0.7076, 0.6048, 0.3215], ["Al", 0.5588, 0.0028, 0.7637], ["Al", 0.2222, 0.8866, 0.7635], ["Al", 0.0548, 0.7088, 0.6993], ["H", 0.0296, 0.3241, 0.2163], ["H", 0.641, 0.7722, 0.3007], ["H", 0.4526, 0.4333, 0.1816], ["H", 0.9153, 0.5219, 0.25], ["H", 0.1838, 0.3822, 0.9061], ["H", 0.4014, 0.6786, 0.8997], ["H", 0.3705, 0.5858, 0.8495], ["H", 0.3704, 0.9051, 0.9163]]}, "definitions": "The barrier for holes is the channel's valence edge less the insulator's, and that for electrons is the insulator's conduction edge less the channel's. By our own rule, the glass's valence edge passes over one filled level for every 20 anions, which in oxides usually puts it 0.2 to 0.7 eV under the highest, and with nitrogen can put it further. Its conduction edge passes over up to as many empty levels that are spread over fewer than ten atoms.", "run_times": ["r²SCAN and HSE06 on the channel in our DFT code, 2 runs (3 to 12 atoms): 22 to 28 s each on 16 vCPUs (AMD EPYC, Intel Xeon).", "melt, quench and vibrations of the glass with PET-MAD, 6 runs (130 atoms): 1,934 to 3,005 s each on 4 vCPUs (AMD EPYC).", "r²SCAN relaxation of the glass in our DFT code, 6 runs (130 atoms): 76 to 394 s each on 16 vCPUs (AMD EPYC, Intel Xeon).", "levels of the glass in our DFT code, once with HSE06 and twice with dielectric-dependent PBE0, 6 runs (130 atoms): 138 to 437 s each on 16 vCPUs (AMD EPYC, Intel Xeon).", "melt and quench of the film with PET-MAD, 16 runs (151 atoms): 1,506 to 2,755 s each on 4 vCPUs (AMD EPYC, Intel Xeon).", "relaxation of the sheet on the film with PET-MAD and D3, 16 runs (187 atoms): 468 to 978 s each on 4 vCPUs (AMD EPYC, Intel Xeon).", "r²SCAN+rVV10 relaxation of the stack in our DFT code, 16 runs (187 atoms): 49 to 110 s each on 16 vCPUs (AMD EPYC, Intel Xeon)."]}